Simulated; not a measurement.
{"formula": "BiSbO4", "space_group": "C2/c", "property": "the optical frequencies, with the atoms that move in each", "method": {"name": "lattice dynamics at Γ, starting from the crystal as relaxed in rev-vdW-DF2", "program": "VASP 6.6.1", "run_in": "rev-vdW-DF2", "as_run": ["VASP calculated the vibrations at Γ from displacements in rev-vdW-DF2, for the relaxed crystal."], "in_general": "The harmonic frequencies at the zone centre of the primitive cell are calculated in the ground state's own method and magnetic order, for a metal or an insulator. They leave out the longitudinal shift, anharmonicity and the rest of the zone, so they can't show that a crystal is stable. Against 15 or more crystals' measurements, r²SCAN's and HSE06's highest frequency was typically 2 or 3% off, more if soft. Our DFT code gives the force constants, or VASP the forces on displaced atoms, from which our own scripts take them. The scripts impose the crystal's symmetry and the acoustic sum rule, and find the modes."}, "notes": ["VASP calculated the vibrations at Γ from displacements in rev-vdW-DF2, for the relaxed crystal."], "structure": {"cell": {"a": 12.074, "b": 4.97, "c": 5.519, "beta": 106.08}, "sites": [["Bi", "4e", 0, 0.2442, 0.25], ["Sb", "4c", 0.25, 0.25, 0], ["O", "8f", 0.0955, 0.0938, 0.963], ["O", "8f", 0.1845, 0.4504, 0.6707]], "relaxed_in": "rev-vdW-DF2", "starting_structure": "a measured one from the Crystallography Open Database"}, "values": {"lowest_optical_vibration_at_Γ_in_cm⁻¹": 55, "highest_vibration_at_Γ_without_the_longitudinal_shift_in_cm⁻¹": 714}, "notes_on_the_results": {"notes": ["Optical vibrations at Γ in cm⁻¹, each with the element that has the largest share of its kinetic energy: 55 (99% Bi), 72 (44% Bi), 116 (47% Sb), 134 (99% Bi), 134 (67% Bi), 148 (45% O), 155 (69% O), 180 (66% O), 197 (82% Sb), 206 (99% O), 235 (82% O), 238 (99% O), 244 (75% O), 256 (84% Sb), 265 (71% Sb), 297 (99% O), 308 (91% O), 360 (90% O), 379 (99% O), 382 (85% O), 399 (100% O), 403 (59% O), 426 (100% O), 453 (100% O), 494 (93% O), 539 (100% O), 573 (100% O), 577 (95% O), 597 (93% O), 625 (94% O), 655 (95% O), 693 (100% O), 714 (100% O). In a polar crystal these are the transverse frequencies.", "Each element's frequency in cm⁻¹, if one of its atoms moved in every primitive cell, all in step, with the other atoms held, as a root mean square over sites and directions: Bi 117, Sb 251 and O 444. The root mean square of all the frequencies at Γ, with the three acoustic ones as zero, is 380 cm⁻¹."]}, "run_times": {"this_calculation": ["VASP, rev-vdW-DF2 forces in one displaced cell for Γ phonons, 18 runs (12 atoms, 100 k-points): 2.2 to 6.6 min each on 16 vCPUs, summing to 62 min."]}}